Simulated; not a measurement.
{"material": "amorphous SiO₂/largely crystalline HfO₂ with an oxide layer of 75% Lu and 25% Ti", "family": "dipole layers between amorphous silica and largely crystalline hafnia", "design": {"dopant": "Lu", "codopant": "Ti", "share": 25}, "added_cations_1e14_per_cm2": {"Lu": 5.44, "Ti": 1.81}, "method": "Learned potentials made this structure. NEP89 quenched the two films, and PET-MAD relaxed them, and then, with every mass set to 25 u, melted the middle of the stack at 5000 K, held it at 3200 K for 4.5 ps, cooled it to 1400 K in 9 ps and then to 100 K, and relaxed it. r²SCAN at 500 eV (PAW, Γ point, dipole correction) then relaxed it for up to 12 steps, towards 0.12 eV/Å. Atoms tagged 0 stayed where the potentials put them, and those tagged 2 moved as one body. The undoped stacks' and crystalline oxides' values were calculated beforehand in the DFT code, with the same PAW files. A threshold shift is the vacuum step of a blank, which is the same stack with a layer of HfO₂, less this stack's.", "check_against_measurements": "This method missed its check: for six elements, differences between mean shifts were 0.32 V off, where 0.25 was allowed and predicting no change gives 0.44. That supports a large change's direction, and not its size. The other quantities are unchecked. No measured shift was compared for Lu. Measured with Ti alone, in other stacks: about +0.25 V for 1 nm of its oxide (Maeng et al., Applied Physics Letters 96, 082905, 2010).", "limits": "There is no silicon channel, gate metal or fixed charge, and the layer was put at the interface by hand. The potentials have no explicit long-range electrostatics. PET-MAD's energies favour large dipoles more than r²SCAN's do, so it probably exaggerates differences between layers. The slab's free faces can set its gap. The melt's height is fixed by an assumed volume for each oxide, which the added thickness mostly repeats.", "note": "This is one small glass. Its step scatters from glass to glass by 0.6 to 1.2 V, depending on the layer, so only the mean of many is a prediction. A state's shares are as the DFT code divides it among the atoms, and another division would give other shares.", "zero_of_the_shifts": "The blank only adds HfO₂ to HfO₂, which should shift nothing, yet its vacuum step lies 0.26 ± 0.05 V from that of the stack with no layer, for an unknown cause. So the zero of these shifts is unsure by about that much, and those from the blank were mostly more negative than the measured ones. This layer's mean shift is negative from the blank and positive from the stack with no layer, so the calculation doesn't show which way it moves a threshold.", "threshold_shift_of_all_cells_V": {"mean": -0.221, "standard_error": 0.071, "cells": 128, "mean_from_the_stack_with_no_layer": 0.044}, "r2SCAN": {"vacuum_step_hafnia_less_silica_eV": -1.173, "slab_gap_eV": 2.783, "highest_filled_state_shares": {"Si": 0.0, "O": 0.93, "Hf": 0.05, "Lu": 0.0, "Ti": 0.02}, "lowest_empty_state_shares": {"Si": 0.0, "O": 0.18, "Hf": 0.03, "Lu": 0.0, "Ti": 0.79}, "threshold_shift_V": -0.605, "largest_force_left_eV_per_angstrom": 0.04, "dopants": {"Lu": {"effective_coordination_number": 5.12, "oxygen_bond_angstrom": 2.191, "share_of_its_oxygens_on_Si": 0.62, "share_of_its_oxygens_on_Hf": 0.42}, "Ti": {"effective_coordination_number": 4.2, "oxygen_bond_angstrom": 1.885, "share_of_its_oxygens_on_Si": 0.11, "share_of_its_oxygens_on_Hf": 0.89}}, "Si_O_Si_bridges": 41, "oxygens_on_one_Si": 14, "O_O_bonds": 0}, "structure_from_the_learned_potentials": {"cell_angstrom": [10.5, 10.5, 29.0], "elements": "Si O O Si O O O O O O O O O O Si O O O O Si O Si O Si O O O Si O O Si O Si Si O O O O O Si O O Si Si Si Si Si O O O O O O Si Si O O O Si Si Si Si O O O O O O Si Si O O O O O Hf O O Hf Hf O O O Hf Hf O Hf O Hf O O Hf O O O O O O O O O O Hf Hf O Hf O Hf Hf Hf O O Hf O O O O O O O O Hf O O O O O O Hf O O Hf O Hf Hf O Hf O Hf Hf Hf O O O Lu O Lu O O Ti O O O O Lu Lu Lu O O O Ti Lu O O O", "tags": "011000001100101101111111010100100110011011101011111001101100001100000110122221121212221222111222221221211121111121112211121121211222111122212122111111111111111111111", "positions_angstrom": [[5.218, 5.362, 7.947], [1.737, 3.214, 12.718], [8.079, 3.768, 9.196], [4.324, 3.213, 6.058], [1.137, 1.319, 5.874], [6.629, 0.207, 6.076], [0.399, 10.289, 8.028], [4.559, 6.758, 7.388], [2.596, 3.831, 10.168], [0.632, 4.909, 15.727], [2.836, 3.386, 5.416], [2.194, 7.564, 6.604], [8.672, 7.834, 12.312], [7.838, 1.337, 8.194], [1.431, 3.077, 9.324], [9.06, 6.052, 10.119], [4.456, 1.588, 6.187], [7.8, 0.214, 12.626], [4.327, 7.181, 11.45], [0.119, 9.269, 15.633], [5.347, 5.592, 9.527], [4.818, 9.43, 9.26], [4.309, 10.074, 10.674], [4.55, 10.319, 12.336], [0.028, 6.51, 5.456], [9.242, 2.218, 13.612], [10.154, 7.907, 7.609], [8.528, 6.298, 11.695], [5.563, 3.87, 5.182], [4.366, 4.037, 7.481], [1.717, 9.576, 13.159], [4.326, 9.26, 6.235], [7.028, 4.199, 5.884], [9.316, 4.825, 9.073], [9.246, 5.227, 12.658], [3.38, 8.829, 8.6], [7.637, 2.713, 6.092], [5.832, 8.225, 9.652], [5.131, 1.28, 12.417], [1.472, 2.885, 6.152], [4.41, 3.689, 11.924], [6.86, 6.325, 11.477], [5.632, 6.818, 10.565], [0.607, 7.782, 6.286], [2.778, 3.996, 11.78], [0.201, 0.11, 6.407], [8.173, 1.812, 12.483], [5.247, 9.222, 13.252], [8.934, 9.291, 9.441], [5.579, 7.404, 18.797], [2.481, 5.547, 12.191], [1.792, 2.91, 7.744], [9.182, 0.542, 6.095], [5.612, 2.645, 11.687], [7.671, 2.25, 9.555], [9.522, 5.233, 7.505], [6.118, 2.327, 10.148], [1.275, 1.619, 9.946], [10.381, 8.952, 8.841], [7.81, 1.194, 6.592], [5.103, 0.162, 6.628], [3.623, 8.076, 7.174], [0.123, 4.0, 9.513], [8.597, 1.705, 10.829], [5.194, 0.178, 8.236], [0.514, 9.245, 5.571], [6.644, 5.122, 7.179], [0.252, 3.848, 5.679], [9.777, 5.136, 5.918], [3.285, 6.844, 12.67], [2.958, 0.006, 12.644], [8.309, 4.967, 5.196], [9.307, 2.106, 18.257], [5.44, 8.453, 21.993], [5.441, 5.734, 21.809], [1.943, 6.989, 23.391], [1.942, 5.735, 21.809], [6.981, 2.936, 12.51], [9.214, 5.978, 19.615], [5.438, 1.733, 23.382], [3.747, 4.623, 20.148], [3.688, 0.44, 23.747], [3.618, 2.335, 16.552], [7.189, 9.571, 22.279], [0.19, 4.326, 22.296], [1.937, 3.208, 22.0], [3.781, 8.502, 18.505], [7.186, 2.88, 23.816], [8.937, 1.733, 23.385], [8.94, 3.212, 22.004], [8.197, 10.264, 17.758], [2.059, 0.938, 16.453], [0.433, 2.344, 16.002], [7.189, 8.135, 23.813], [1.933, 0.485, 21.796], [8.944, 5.74, 21.815], [8.936, 0.486, 21.796], [1.942, 8.455, 21.992], [6.802, 0.347, 15.276], [0.188, 2.88, 23.818], [5.438, 0.482, 21.795], [3.756, 9.822, 20.164], [3.69, 4.323, 22.289], [2.051, 0.609, 19.7], [0.24, 4.362, 20.026], [3.695, 3.275, 18.45], [3.691, 8.137, 23.812], [1.728, 5.858, 19.749], [7.336, 3.321, 18.361], [0.274, 3.646, 17.623], [7.276, 1.917, 19.891], [0.6, 10.148, 12.179], [5.441, 6.987, 23.392], [5.457, 2.076, 18.257], [6.443, 8.178, 15.95], [3.684, 1.873, 19.945], [7.186, 0.439, 23.752], [3.693, 5.692, 23.764], [5.352, 10.016, 17.95], [7.121, 9.802, 20.076], [1.666, 2.096, 18.319], [3.691, 9.572, 22.275], [3.836, 10.461, 15.657], [8.921, 4.576, 18.017], [7.191, 5.692, 23.769], [8.349, 7.397, 18.596], [8.941, 8.458, 22.001], [0.18, 10.356, 20.038], [8.82, 0.546, 19.545], [5.44, 3.207, 21.997], [0.198, 5.693, 23.772], [1.936, 1.733, 23.384], [7.176, 2.528, 16.543], [5.511, 0.702, 19.754], [5.39, 1.1, 16.429], [0.244, 10.343, 16.816], [0.192, 9.574, 22.277], [0.185, 0.438, 23.752], [8.943, 6.99, 23.397], [7.06, 8.601, 17.87], [7.19, 4.326, 22.294], [0.41, 6.241, 18.045], [3.688, 2.881, 23.813], [0.195, 8.136, 23.811], [9.205, 9.623, 11.402], [2.212, 4.64, 17.938], [7.339, 9.166, 14.112], [3.065, 7.51, 16.848], [0.239, 7.037, 20.322], [5.377, 5.707, 19.693], [0.43, 7.714, 15.753], [9.236, 9.626, 14.921], [2.173, 8.07, 12.829], [1.409, 9.89, 14.714], [2.015, 10.355, 10.431], [0.048, 3.91, 13.766], [8.84, 1.14, 16.109], [5.411, 4.58, 18.246], [2.522, 10.131, 17.995], [3.971, 6.707, 14.093], [1.357, 6.354, 16.567], [4.405, 8.33, 15.287], [0.897, 8.665, 10.026], [7.132, 4.936, 20.06], [3.253, 7.136, 19.737]]}, "structure_after_r2SCAN": {"cell_angstrom": [10.5, 10.5, 29.0], "elements": "Si O O Si O O O O O O O O O O Si O O O O Si O Si O Si O O O Si O O Si O Si Si O O O O O Si O O Si Si Si Si Si O O O O O O Si Si O O O Si Si Si Si O O O O O O Si Si O O O O O Hf O O Hf Hf O O O Hf Hf O Hf O Hf O O Hf O O O O O O O O O O Hf Hf O Hf O Hf Hf Hf O O Hf O O O O O O O O Hf O O O O O O Hf O O Hf O Hf Hf O Hf O Hf Hf Hf O O O Lu O Lu O O Ti O O O O Lu Lu Lu O O O Ti Lu O O O", "tags": "011000001100101101111111010100100110011011101011111001101100001100000110122221121212221222111222221221211121111121112211121121211222111122212122111111111111111111111", "positions_angstrom": [[5.218, 5.362, 7.947], [1.851, 3.218, 12.658], [8.115, 3.801, 9.171], [4.324, 3.213, 6.058], [1.137, 1.319, 5.874], [6.629, 0.207, 6.076], [0.399, 10.289, 8.028], [4.559, 6.758, 7.388], [2.671, 3.819, 10.114], [0.709, 5.031, 15.509], [2.836, 3.386, 5.416], [2.194, 7.564, 6.604], [8.705, 7.838, 12.302], [7.838, 1.337, 8.194], [1.452, 3.098, 9.322], [9.087, 6.095, 10.095], [4.456, 1.588, 6.187], [7.787, 0.235, 12.486], [4.356, 7.21, 11.356], [0.169, 9.387, 15.478], [5.384, 5.575, 9.52], [4.854, 9.412, 9.23], [4.377, 10.105, 10.613], [4.604, 10.388, 12.25], [0.028, 6.51, 5.456], [9.273, 2.175, 13.533], [10.154, 7.907, 7.609], [8.56, 6.307, 11.672], [5.563, 3.87, 5.182], [4.366, 4.037, 7.481], [1.793, 9.632, 13.045], [4.326, 9.26, 6.235], [7.028, 4.199, 5.884], [9.351, 4.852, 9.075], [9.27, 5.214, 12.607], [3.38, 8.829, 8.6], [7.637, 2.713, 6.092], [5.882, 8.216, 9.588], [5.144, 1.36, 12.359], [1.472, 2.885, 6.152], [4.49, 3.795, 11.884], [6.894, 6.348, 11.454], [5.68, 6.823, 10.519], [0.607, 7.782, 6.286], [2.855, 4.035, 11.718], [0.201, 0.11, 6.407], [8.195, 1.822, 12.393], [5.304, 9.256, 13.117], [8.933, 9.291, 9.428], [5.622, 7.527, 18.569], [2.49, 5.588, 12.084], [1.792, 2.91, 7.744], [9.182, 0.542, 6.095], [5.659, 2.717, 11.645], [7.699, 2.289, 9.52], [9.522, 5.233, 7.505], [6.153, 2.372, 10.112], [1.262, 1.647, 9.946], [10.381, 8.952, 8.841], [7.81, 1.194, 6.592], [5.103, 0.162, 6.628], [3.623, 8.076, 7.174], [0.176, 4.061, 9.528], [8.656, 1.771, 10.771], [5.194, 0.178, 8.236], [0.514, 9.245, 5.571], [6.644, 5.122, 7.179], [0.252, 3.848, 5.679], [9.777, 5.136, 5.918], [3.328, 6.86, 12.573], [3.011, 0.066, 12.527], [8.309, 4.967, 5.196], [9.358, 2.24, 17.988], [5.492, 8.546, 21.693], [5.493, 5.827, 21.508], [1.995, 7.081, 23.09], [1.994, 5.828, 21.508], [7.03, 2.97, 12.471], [9.271, 6.084, 19.332], [5.49, 1.826, 23.082], [3.81, 4.732, 19.85], [3.74, 0.533, 23.446], [3.664, 2.449, 16.272], [7.241, 9.664, 21.978], [0.242, 4.418, 21.996], [1.989, 3.301, 21.7], [3.842, 8.622, 18.27], [7.238, 2.973, 23.516], [8.988, 1.826, 23.084], [8.991, 3.304, 21.703], [8.256, 10.38, 17.477], [2.138, 1.044, 16.169], [0.484, 2.494, 15.7], [7.24, 8.228, 23.512], [1.985, 0.577, 21.495], [8.995, 5.832, 21.514], [8.988, 0.579, 21.495], [1.993, 8.548, 21.692], [6.877, 0.424, 15.051], [0.239, 2.972, 23.517], [5.49, 0.575, 21.494], [3.799, 9.948, 19.882], [3.741, 4.416, 21.988], [2.096, 0.738, 19.401], [0.309, 4.461, 19.719], [3.759, 3.401, 18.148], [3.743, 8.229, 23.511], [1.788, 5.983, 19.47], [7.415, 3.428, 18.077], [0.334, 3.778, 17.379], [7.328, 2.013, 19.604], [0.664, 10.181, 12.081], [5.492, 7.08, 23.091], [5.525, 2.224, 17.966], [6.47, 8.261, 15.778], [3.745, 1.991, 19.639], [7.238, 0.531, 23.451], [3.745, 5.784, 23.463], [5.398, 10.149, 17.687], [7.168, 9.897, 19.769], [1.714, 2.233, 18.042], [3.742, 9.664, 21.974], [3.918, 10.574, 15.382], [8.982, 4.701, 17.721], [7.242, 5.784, 23.468], [8.4, 7.516, 18.354], [8.992, 8.55, 21.7], [0.236, 10.468, 19.741], [8.882, 0.657, 19.243], [5.492, 3.3, 21.697], [0.25, 5.785, 23.472], [1.988, 1.826, 23.083], [7.244, 2.654, 16.258], [5.558, 0.84, 19.461], [5.464, 1.226, 16.145], [0.279, 10.505, 16.618], [0.243, 9.666, 21.976], [0.237, 0.531, 23.452], [8.994, 7.083, 23.097], [7.11, 8.742, 17.681], [7.241, 4.418, 21.994], [0.458, 6.356, 17.795], [3.739, 2.974, 23.512], [0.246, 8.229, 23.51], [9.264, 9.624, 11.379], [2.282, 4.788, 17.653], [7.399, 9.159, 13.986], [3.111, 7.628, 16.632], [0.284, 7.141, 20.057], [5.43, 5.81, 19.399], [0.486, 7.837, 15.586], [9.319, 9.712, 14.691], [2.261, 8.12, 12.779], [1.488, 9.99, 14.589], [2.061, 10.368, 10.295], [0.134, 3.88, 13.699], [8.906, 1.271, 15.812], [5.453, 4.725, 17.932], [2.596, 10.26, 17.71], [4.037, 6.697, 13.98], [1.447, 6.462, 16.346], [4.453, 8.4, 15.081], [0.908, 8.655, 10.006], [7.182, 5.007, 19.762], [3.288, 7.272, 19.496]]}, "run_times": ["melt and quench of 2 cells with the learned potential PET-MAD, 64 runs (165 atoms): 2,186 to 5,502 s each on 4 vCPUs (AMD EPYC, Intel Xeon).", "r²SCAN relaxation, 128 runs (165 atoms): 105 to 862 s each on 16 vCPUs (AMD EPYC, Intel Xeon).", "HSE06 single point, 4 runs (165 atoms): 472 to 562 s each on 16 vCPUs (AMD EPYC)."]}